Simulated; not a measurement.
{"formula": "Ag2GaSbSe4", "space_group": "I-4", "property": "Raman spectrum", "method": {"name": "harmonic modes at Γ, from force constants by displacements in r²SCAN+rVV10, and Born charges and Raman tensors by perturbation theory in r²SCAN, with Placzek's formula for a powder's areas at 532 nm and 300 K, off resonance", "program": "The DFT code, with our own scripts for the modes, their symmetries and their areas", "known_error": "In our tests on 40 insulators, half of 110 measured Raman lines were met within 1.4%, and nine in ten within 7%; the line of largest area was the one that is measured strongest in 8 of 10 crystals (whose spectra we took from memory), and no efficiency was set against a measured one."}, "notes": ["Strongest means of largest area. Widths aren't calculated, and a narrow line may stand taller.", "A mode whose frequency is imaginary or zero has no Raman strength.", "Only a few kinds of bond are examined in naming a mode's motion, so it may also stretch others.", "A negative frequency is an imaginary one.", "Stability away from Γ wasn't calculated.", "The values leave out spin–orbit coupling.", "The remaining notes are on the crystal's structure and ground state.", "r²SCAN+rVV10 puts Cu's and Ag's filled d levels too high, so such a compound's gap is typically 0.6 to 1.1 eV too narrow, and can close."], "caution": "Some of these results are doubtful; see the notes after them.", "values": {"lines_allowed_by_symmetry": 15, "strongest_line_cm-1": 154, "strongest_line_percent_of_area": 37, "strongest_line_efficiency_1e-9_per_cm_per_sr": 5200, "total_efficiency_1e-9_per_cm_per_sr": 14000, "lines": [{"frequency_cm-1": -19, "symmetry": "E", "area_percent_of_strongest": null, "kinetic_energy_and_motion": "Ag 52%, Se 39%"}, {"frequency_cm-1": 42, "symmetry": "B", "area_percent_of_strongest": null, "kinetic_energy_and_motion": "Ag 53%, Se 21%"}, {"frequency_cm-1": 48, "symmetry": "B", "area_percent_of_strongest": null, "kinetic_energy_and_motion": "Ag 56%, Se 28%"}, {"frequency_cm-1": 52, "symmetry": "E", "area_percent_of_strongest": 4, "kinetic_energy_and_motion": "Ag 36%, Se 34%, Sb 17%"}, {"frequency_cm-1": 115, "symmetry": "E", "area_percent_of_strongest": 18, "kinetic_energy_and_motion": "Ag 54%, Se 27%, Ga 15%"}, {"frequency_cm-1": 130, "symmetry": "B", "area_percent_of_strongest": 17, "kinetic_energy_and_motion": "Se 55%, Ag 24%, Ga 19%"}, {"frequency_cm-1": 140, "symmetry": "B", "area_percent_of_strongest": 12, "kinetic_energy_and_motion": "Sb 46%, Se 32%, Ag 17%"}, {"frequency_cm-1": 140, "symmetry": "E", "area_percent_of_strongest": 9, "kinetic_energy_and_motion": "Se 47%, Sb 40%"}, {"frequency_cm-1": 149, "symmetry": "A", "area_percent_of_strongest": 17, "kinetic_energy_and_motion": "Se 100%"}, {"frequency_cm-1": 154, "symmetry": "A", "area_percent_of_strongest": 100, "kinetic_energy_and_motion": "Se 100%"}, {"frequency_cm-1": 156, "symmetry": "E", "area_percent_of_strongest": 46, "kinetic_energy_and_motion": "Se 69%, Ag 17%"}, {"frequency_cm-1": 159, "symmetry": "B", "area_percent_of_strongest": 17, "kinetic_energy_and_motion": "Se 73%, Ag 19%"}, {"frequency_cm-1": 193, "symmetry": "A", "area_percent_of_strongest": 20, "kinetic_energy_and_motion": "Se 100%"}, {"frequency_cm-1": 226, "symmetry": "E", "area_percent_of_strongest": 7, "kinetic_energy_and_motion": "Ga 58%, Se 41%; stretches Ga–Se"}, {"frequency_cm-1": 228, "symmetry": "B", "area_percent_of_strongest": 6, "kinetic_energy_and_motion": "Ga 52%, Se 46%; stretches Ga–Se"}], "optical_modes_by_where_symmetry_allows_them": {"Raman": "3A", "Raman and infrared": "6B + 6E"}, "mean_electronic_permittivity": 9.31}, "structure": {"cell": {"a": 6.054, "c": 11.974}, "sites": [["Ag", "2a", 0, 0, 0], ["Ag", "2c", 0, 0.5, 0.25], ["Ga", "2b", 0, 0, 0.5], ["Sb", "2d", 0, 0.5, 0.75], ["Se", "8g", 0.2224, 0.2441, 0.3869]], "relaxed_in": "r²SCAN+rVV10", "starting_structure": "a calculated one from the Alexandria database"}, "ground_state": {"method": "r²SCAN+rVV10", "program": "dft", "energy_above_hull_meV_per_atom": 125, "magnetic_order": "none"}, "notes_on_the_results": {"notes": ["Its lines under 50 cm⁻¹ aren't counted among the strongest, in the shares or in the efficiencies. They lie close to the laser's own line, and their areas go nearly as the inverse square of an unsure frequency. As calculated, and in percent of the strongest line above 50 cm⁻¹, those areas are 4 at 42 and 36 at 48 cm⁻¹.", "A spectrum might not resolve the strongest and the line at 156.1 cm⁻¹. As one line, they would have an efficiency of 7602 × 10⁻⁹ per cm and steradian, but only vibrations that symmetry makes equal count as one line here.", "In the vibration at 154 cm⁻¹, with the largest move of an atom taken as 0.1 Å, the first-order changes of length include +0.04 to +0.05 Å for Ag–Se (2.63 to 2.66 Å long, and changing most at 2.66) and −0.09 Å for Sb–Se (2.77 Å long).", "With a least direct gap of only 1.34 eV in r²SCAN+rVV10, the Raman strengths are rough, and in our test a gap of 1.2 eV gave ZnO the wrong strongest line. They grow fast as a gap narrows, so any error in the gap shows in them, and a laser of 2.33 eV that is near the real gap, or above it, gives other strengths, by resonance.", "The lowest frequency is too near zero to tell whether the crystal would distort, since for such a vibration a real one under 20 cm⁻¹ can't be told from an imaginary one.", "Polar modes are given at their transverse frequencies, with only the Raman area that is scattered within about 15 cm⁻¹ of those. Their longitudinal and oblique waves scatter at other frequencies, up to 244 cm⁻¹, and are left out of the lines, the total and the shares."]}, "run_times": {"this_property": ["r²SCAN+rVV10 finite-difference Γ-point phonons with their ground state, 2 runs (8 atoms): 1.8 min (5×5×5 k-mesh) and 6.6 min (432 k-points) on 16 vCPUs (Intel Xeon).", "r²SCAN DFPT permittivity and Born charges with their ground state (8 atoms, 5×5×5 k-mesh, further k-points of its own for the field's response): 52 s on 16 vCPUs (Intel Xeon).", "r²SCAN DFPT Raman tensors and χ⁽²⁾ with their ground state (8 atoms, 4×4×4 k-mesh, 6×6×6 k-mesh for the density and further k-points of its own for the field's response): 4.3 min on 16 vCPUs (Intel Xeon).", "Together these used 3.6 vCPU-hours."]}}